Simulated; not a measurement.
{"formula": "Ni3Al2", "space_group": "P4/mmm", "property": "Bader charges", "method": {"name": "r²SCAN, with Bader's analysis of the density", "program": "our DFT code", "known_error": "In our tests on over 100 crystals, our DFT code's and VASP's mean charges of an element differed by 0.01 e in the median, and by about 0.3 e at most, in perchlorates, where our DFT code's match a calculation with all the electrons."}, "notes": ["Sites are numbered by element in the order of the structure's list, and are given only where an element's atoms differ by 0.05 e or more.", "A Bader charge is not an oxidation state: in a salt it's usually smaller, and in an alloy it also counts how the atoms share the space.", "Our own script averages the atoms' charges, and gives any maximum of the density on a bond between two like atoms of a non-metal or metalloid to those atoms.", "Electrons between the atoms, as in an electride, count as an atom's unless the density has a maximum there.", "The remaining notes are on the crystal's structure and ground state.", "r²SCAN can give a metal moments that are too large, or that the real one lacks, and can choose the wrong order."], "caution": "The crystal's structure or ground state is in some doubt; see the notes after the results.", "values": {"mean_charges_e": {"Ni": -1.27, "Al": 1.91}, "charges_of_unlike_sites_e": {"Ni1": -1.87, "Ni2": -0.14, "Ni3": -1.8, "Ni4": -1.01, "Al1": 1.87, "Al2": 1.94}, "mean_basin_volumes_Å3": {"Ni": 15.4, "Al": 5.6}}, "structure": {"cell": {"a": 2.866, "c": 13.96}, "sites": [["Ni", "1a", 0, 0, 0], ["Ni", "1d", 0.5, 0.5, 0.5], ["Ni", "2g", 0, 0, 0.2048], ["Ni", "2g", 0, 0, 0.4042], ["Al", "2h", 0.5, 0.5, 0.1025], ["Al", "2h", 0.5, 0.5, 0.3089]], "relaxed_in": "r²SCAN", "starting_structure": "a calculated one from the Materials Project"}, "ground_state": {"method": "r²SCAN", "program": "our DFT code", "energy_above_hull_meV_per_atom": 59, "magnetic_order": "ferromagnetic", "kind_of_order_is_decided_in_this_method": false}, "notes_on_the_results": {"notes": ["The remaining notes are on the crystal's structure and ground state.", "The magnetic order is undecided, since the lowest states are too close to rank with confidence."]}, "run_times": {"this_property": ["Our DFT code, r²SCAN single point with Bader charges (10 atoms, 784 k-points, spin-polarised): 3.3 min on 4 vCPUs (Intel Xeon)."]}}